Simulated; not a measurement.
{"formula": "Cr2TiSe4", "space_group": "Cm", "property": "magnetic ground state among collinear orders", "method": {"name": "r²SCAN", "program": "dft", "known_error": "On metals of V to Ni other than oxides and halides in our tests, it told rightly whether a magnet has a net moment or is an antiferromagnet in 82 of 96, made strong magnets' net moments 14% too large on average, and gave moments to 13 of 22 that have no magnetic order. Its competing phases and elements may have used any of our builds. Put on one zero, their energies agreed within 0.13 meV per atom in nine of ten, but about one magnetic run in fifty ended in another state."}, "notes": ["The moments are spins alone, and a site's is that within a sphere whose radius is about 0.4 of its atom's shortest bond.", "A label such as Cr1 counts that element's sites, in the structure's order.", "The polarisation is averaged over about 0.1 eV.", "Without a U, r²SCAN can turn an insulating sulfide or selenide with moments into a metal, as r²SCAN did GaV₄S₈ in our tests, though most such metals had no gap in HSE06 either.", "r²SCAN can give a metal moments that are too large, or that the real one lacks, and can choose the wrong order."], "caution": "Some of these results are doubtful; see the notes after them.", "structure": {"cell": {"a": 13.448, "b": 3.663, "c": 6.422, "beta": 115.98}, "sites": [["Cr", "2a", 0, 0, 0], ["Cr", "2a", 0.261, 0, 0.2806], ["Ti", "2a", 0.5205, 0, 0.5729], ["Se", "2a", 0.1422, 0, 0.8299], ["Se", "2a", 0.3806, 0, 0.7324], ["Se", "2a", 0.6259, 0, 0.2989], ["Se", "2a", 0.8962, 0, 0.2564]], "relaxed_in": "r²SCAN", "starting_structure": "a calculated one from the Alexandria database"}, "values": {"magnetic_order": "ferromagnetic", "kind_of_order_is_decided_in_this_method": true, "net_moment_μB_per_formula_unit": 8.0, "magnetisation_T": 0.66, "site_moments_μB": {"Cr1": 3.22, "Cr2": 3.48, "Ti": 0.82, "Se1": -0.09, "Se2": -0.11, "Se3": -0.12, "Se4": -0.09}, "spin_polarisation_at_fermi_level_percent": 100, "whole_band_gap_of_the_insulating_spin_eV": 1.3, "list_of_orders": [{"order": "parallel spins", "energy_meV_per_magnetic_atom": 0}, {"order": "spins opposed in none of the Cr2–Ti pairs at 3.16 Å, none of the Cr1–Ti pairs at 3.41 Å, all at 4.01 Å, half of the Cr1–Cr2 pairs at 4.69 Å, none of the Cr2–Ti pairs at 4.84 Å and none of the Cr1–Cr2 pairs at 4.84 Å", "energy_meV_per_magnetic_atom": 29}, {"order": "spins opposed in none of the Cr2–Ti pairs at 3.16 Å, half of the Cr1–Ti pairs at 3.41 Å, half at 4.01 Å, half of the Cr1–Cr2 pairs at 4.69 Å, none of the Cr2–Ti pairs at 4.84 Å and none of the Cr1–Cr2 pairs at 4.84 Å (0.6 μB on Ti)", "energy_meV_per_magnetic_atom": 40}, {"order": "spins opposed in all of the Cr2–Ti pairs at 3.16 Å, all of the Cr1–Ti pairs at 3.41 Å, all at 4.01 Å, none of the Cr1–Cr2 pairs at 4.69 Å, all of the Cr2–Ti pairs at 4.84 Å and all of the Cr1–Cr2 pairs at 4.84 Å (0.6 μB on Ti)", "energy_meV_per_magnetic_atom": 43}]}, "ground_state": {"method": "r²SCAN", "program": "dft", "energy_above_hull_meV_per_atom": 17}, "notes_on_the_results": {"notes": ["By their coarse meshes of k-points, the list's energies can be several meV off.", "The crystal lies 17 meV per atom above another structure of this formula, one from the Materials Project in space group C2/m.", "This is the lowest state found from 26 collinear starts. The list's distances and energies, per Cr or Ti atom, are from rougher runs with fewer k-points, on the structure relaxed from parallel spins. With the two compared states relaxed and with the full k-points, the best other state lies 24 meV per Cr or Ti atom higher. The list leaves out further states, from +48 up.", "It is a half-metal, with its gap in the minority spin."]}}